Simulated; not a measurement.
{"formula": "Ca3IrAg", "space_group": "Fmmm", "property": "plasma frequency and Fermi velocity", "method": {"name": "r²SCAN", "program": "The DFT code and BoltzTraP2 26.3.1", "known_error": "In our tests on 28 metals, its plasma frequencies missed the measured ones by 13% in the median and were mostly too high, most of all in the magnets Fe and FeSn, at 1.7 and 2.6 times the measured."}, "notes": ["BoltzTraP2 interpolated the bands from 366 irreducible k-points. The sums over the Fermi surface are at 300 K, without spin–orbit coupling. The plasma frequency is Drude's, unscreened. All electrons are taken to have one mean free path λ, which isn't calculated. Correlations that make electrons heavier are left out."], "structure": {"cell": {"a": 6.423, "b": 9.848, "c": 16.134}, "sites": [["Ca", "8i", 0, 0, 0.1974], ["Ca", "16m", 0, 0.1865, 0.3914], ["Ir", "8f", 0.25, 0.25, 0.25], ["Ag", "8g", 0.2063, 0, 0]], "relaxed_in": "r²SCAN", "starting_structure": "a calculated one from the Alexandria database"}, "values": {"plasma_frequency_eV": 3.42, "rms_fermi_velocity_1e5_m_per_s": 5.15, "resistivity_times_mean_free_path_1e-16_ohm_m2": 23.0, "lowest_plasma_frequency_eV": 2.95, "highest_plasma_frequency_eV": 3.98, "resistivity_times_mean_free_path_along_best_axis_1e-16_ohm_m2": 17.2, "resistivity_times_mean_free_path_along_worst_axis_1e-16_ohm_m2": 32.6}, "ground_state": {"method": "r²SCAN", "program": "dft", "energy_above_hull_meV_per_atom": 35, "magnetic_order": "none"}, "notes_on_the_results": {"notes": ["The plasma frequency is 3.98 eV along a, 3.26 along b and 2.95 along c, with a root mean square of 3.42. On their own k-mesh, these sums have 0.43 states per eV and atom at the Fermi level.", "The resistivity times λ is 17.2 × 10⁻¹⁶ Ω m² along a, 24.1 along b and 32.6 along c, with a harmonic mean of 23.0."]}, "run_times": {"this_property": ["r²SCAN single point with band energies, 5 runs (10 atoms, 192 k-points): from 10 s (bands at 66 k-points) to 26 s (bands at 320 k-points) on 16 vCPUs (AMD EPYC), summing to 96 s.", "BoltzTraP2, band interpolation and Boltzmann transport, 3 runs (10 atoms, 6 bands): from 4 s (66 irreducible k-points) to 8 s (366 irreducible k-points) on 4 vCPUs (AMD EPYC), summing to 16 s.", "Together these used 27 vCPU-minutes."]}}